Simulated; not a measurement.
{"formula": "Au4GaSn", "space_group": "C2/m", "property": "optical response and colour of a metal", "method": {"name": "r²SCAN", "program": "dft", "known_error": "In our tests on 21 metals, its reflectance near 633 nm missed the measured one by 4 percentage points in the median, but by 19 to 28 in copper, TiN and AuAl₂, and in an earlier test by 38 in VN."}, "notes": ["The spectrum is that of independent particles, without local fields or spin–orbit coupling. The free electrons' damping isn't calculated, but taken as 0.1 eV. The transitions between bands are smeared by 0.1 eV, and their lifetimes, which would smooth peaks and dips, are left out.", "A reflectance is a flat surface's at normal incidence, and the colour is that of its mirror reflection in daylight. They and ε are means over polarisations. The film is free-standing and has that mean ε, and the sunlight is AM1.5G. The sphere is far smaller than the wavelength, and a value for a range is a mean over photon energy.", "r²SCAN puts the filled d bands of Au too high, so any transitions from them begin too low, in a true metal by some tenths of an eV.", "The lowest plasmon is taken as the first energy at which ε₁ rises through zero with an ε₂ under 2, or under 5 if that zero is sharp. The strongest peak of energy loss can lie far higher. Over 8 eV ε₁ often grazes zero, so the plasmon can be many eV wide, and another zero could have counted. Its energy hasn't been tested against measurement."], "structure": {"cell": {"a": 7.656, "b": 4.655, "c": 7.311, "beta": 113.03}, "sites": [["Au", "4i", 0.2993, 0, 0.3435], ["Au", "4i", 0.3021, 0, 0.907], ["Ga", "2a", 0, 0, 0], ["Sn", "2c", 0, 0, 0.5]], "relaxed_in": "r²SCAN", "starting_structure": "a calculated one from the Alexandria database"}, "values": {"unscreened_plasma_energy_of_free_electrons_eV": 7.62, "least_unscreened_plasma_energy_over_polarisations_eV": 6.22, "polarisation_of_plasmon_and_onset": "in the direction in which the crystal conducts best", "lowest_plasmon_eV": 10.51, "interband_onset_eV": null, "reflectance_percent": {"450 nm": 68, "550 nm": 69, "633 nm": 69, "650 nm": 70}, "permittivity_at_633_nm": {"ε1": -13, "ε2": 16}, "interband_ε2": {"0.5 eV": 63, "0.75 eV": 49, "1 eV": 28, "1.25 eV": 19, "1.5 eV": 16, "2 eV": 15, "3 eV": 7.6, "5 eV": 4.8}, "plasmonic_quality_−ε1/ε2_at_633_nm": 0.81, "colour_CIELAB": {"L*": 86, "a*": -1, "b*": 1, "C*": 1}, "sunlight_absorbed_by_an_opaque_piece_percent": 24, "daylight_through_a_10_nm_film_percent": 25, "width_of_hyperbolic_range_eV": 0.0, "absorption_of_a_small_sphere_in_water_um2_per_um3": {"400 to 700 nm": 18, "700 to 1350 nm": 3.0}, "mean_interband_ε2_from_800_to_2500_nm": 33}, "ground_state": {"method": "r²SCAN", "program": "dft", "energy_above_hull_meV_per_atom": 67, "magnetic_order": "none"}, "notes_on_the_results": {"notes": ["The free electrons' plasma energy is 7.62 eV (8.5 along b, 7.9 nearly perpendicular to the bc plane and 6.2 at 4° from c). The plasmon is given for light polarised in the direction in which the crystal conducts best. With the transitions between bands, the lowest plasmon lies at 10.51 eV, where that polarisation's ε₁ rises through zero and ε₂, with the free electrons' part, is 1.9.", "For light polarised in the direction in which the crystal conducts best, the ε₂ of the transitions between bands is already over 1 at 0.3 eV, the lowest energy that is looked at, so no onset is given. A clear window, in which it stays under 1 just above the plasmon, is looked for only where the plasmon lies under 5 eV.", "At 633 nm, depending on the polarisation, the reflectance runs from 66 to 75%, a contrast of 9 points.", "The absorption of a small sphere of it in water has no strong, clear peak between 0.5 and 5 eV, but rises to 97 μm² per μm³ by 5 eV. The sphere's plasmon needs ε₁ near −3.5 and a small ε₂."]}, "run_times": {"this_property": ["r²SCAN single point with independent-particle optics (6 atoms, 540 k-points, 88 bands, k·p interpolation between the k-points): 2.9 min on 4 vCPUs (Intel Xeon)."]}}